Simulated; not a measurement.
{"formula": "K2LaPrS4", "space_group": "P2/m", "property": "refractive index and optical absorption", "method": {"name": "r²SCAN+rVV10 by independent particles, moved to HSE06's gap, without excitons, local fields, phonons or spin–orbit coupling", "program": "our DFT code", "known_error": "We have no test with 4f electrons held in the core, and in our tests on 54 other crystals with direct gaps over 1.2 eV, it missed the refractive index measured below the gap by 3% on average."}, "notes": ["The 4f electrons of Pr are held in the core, so every transition from or to them is missing, and the real crystal can absorb light below these onsets. r²SCAN+rVV10 misplaces the f levels of La, so the transitions from or to them are unreliable.", "The onsets share the error of HSE06's gap. In our tests on six semiconductors with 4f electrons in the core, HSE06's gap was narrower than the measured one, mostly an edge of absorption, by 0.35 eV on average and by up to 0.6.", "The remaining notes are on the crystal's structure and ground state.", "Pr is calculated as trivalent, with its 4f electrons held in the core, so their moment and levels are left out. Its PAW file is pslibrary's, regenerated with an added f projector that was set by agreement with VASP.", "The gap in r²SCAN+rVV10 is usually too narrow, but the 4f levels that are left out, above all Pr's and Tb's, can really lie inside a wide gap, and make the real one narrower still."], "structure": {"cell": {"a": 7.342, "b": 4.239, "c": 7.675, "beta": 108.59}, "sites": [["K", "1a", 0, 0, 0], ["K", "1e", 0.5, 0.5, 0], ["La", "1f", 0, 0.5, 0.5], ["Pr", "1g", 0.5, 0, 0.5], ["S", "2m", 0.2394, 0, 0.7124], ["S", "2n", 0.2644, 0.5, 0.2877]], "relaxed_in": "r²SCAN+rVV10", "starting_structure": "a calculated one from the Alexandria database"}, "values": {"refractive_index_at_long_wavelengths": 2.16, "electronic_permittivity": 4.65, "refractive_index_at_589_nm": 2.26, "refractive_index_at_589_nm_by_polarisation": {"perpendicular to the ab plane": 2.16, "along a": 2.31, "along b": 2.31}, "birefringence_at_long_wavelengths": 0.119, "birefringence_at_589_nm": 0.149, "abbe_number": 14, "onset_of_direct_absorption_at_1_per_μm_eV": 3.59, "onset_above_band_gap_eV": 0.31, "onset_of_direct_absorption_at_10_per_μm_eV": 3.74, "direct_absorption_at_589_nm_per_μm": 0, "efficiency_of_an_ideal_solar_cell_0.5_μm_thick_by_direct_absorption_percent": 1.0}, "ground_state": {"method": "r²SCAN+rVV10", "program": "our DFT code", "energy_above_hull_meV_per_atom": 0, "magnetic_order_without_4f_moments": "none"}, "notes_on_the_results": {"notes": ["Every transition is moved up by 0.57 eV, which makes the least direct gap 3.30 eV, as in HSE06. That is also its band gap, to within 0.02 eV.", "The transition across r²SCAN+rVV10's least direct gap, at Γ, is weak: its Kane energy 2|p|²/m is 0.05 eV, as a mean over polarisations. That is summed over the 2 transitions within about 0.03 eV of the lowest. The first transition at that point whose mean Kane energy is 1 eV or more lies 0.36 eV higher.", "The polarisations' onsets lie close together: their spread, from where one reaches 1 per μm to where all do, is 0.07 eV.", "Up to 10 eV, the mean ε₂, smoothed by 0.1 eV, has peaks of 5.3 at 4.5 eV and 7.8 at 7.1 eV."]}, "run_times": {"this_property": ["Our DFT code, HSE06 single point with band energies (8 atoms, 48 k-points, bands at 6 k-points): 2.9 min on 16 vCPUs (Intel Xeon).", "Our DFT code, r²SCAN+rVV10 single point with independent-particle optics (8 atoms, 80 k-points, 90 bands, k·p interpolation between the k-points): 61 s on 4 vCPUs (Intel Xeon).", "Our DFT code, r²SCAN+rVV10 single point with independent-particle optics (8 atoms, 80 k-points, 1 k-point for the optics, 35 empty bands): 36 s on 4 vCPUs (Intel Xeon).", "Together these used 52 vCPU-minutes."]}}